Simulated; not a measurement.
{"formula": "MgPdSn", "space_group": "P-62m", "property": "band gap", "method": {"name": "HSE06, without phonons or spin–orbit coupling", "program": "dft", "known_error": "In our tests HSE06 closed several narrow gaps, of up to 0.3 eV, and an optical one of 0.75 eV. A zero can also be false where the real crystal has a lower symmetry."}, "structure": {"cell": {"a": 7.634, "c": 3.367}, "sites": [["Mg", "3f", 0.3814, 0, 0], ["Pd", "1a", 0, 0, 0], ["Pd", "2d", "1/3", "2/3", 0.5], ["Sn", "3g", 0.7137, 0, 0.5]], "relaxed_in": "r²SCAN", "starting_structure": "a calculated one from the Alexandria database"}, "values": {"band_gap_eV": 0.0, "band_gap_with_spin_orbit_eV": null}, "ground_state": {"method": "r²SCAN", "program": "dft", "energy_above_hull_meV_per_atom": 31, "band_gap_eV": 0.0, "band_gap_with_spin_orbit_eV": 0.0, "magnetic_order": "none"}, "notes_on_the_results": {"notes": ["HSE06 with spin–orbit coupling wasn't run, since so plain a metal would have no gap with it either.", "The remaining notes are on the crystal's structure and ground state.", "The crystal lies 31 meV per atom above another structure of this formula, one from OQMD in space group F-43m."]}, "run_times": {"this_property": ["HSE06 single point with band energies (9 atoms, 128 k-points, bands at 7 k-points): 44 s on 16 vCPUs (AMD EPYC)."]}}